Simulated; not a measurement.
{"formula": "Na3SmBr6", "space_group": "R-3", "property": "point defect", "of": {"defect": "Zr on Sm's site"}, "method": {"name": "HSE06 supercell at one k-point, with the atoms held where r²SCAN+rVV10 left them after a search in PBEsol, and corrected for its size", "program": "VASP 6.6.1, with our DFT code for the band gap and the permittivities, and pydefect 0.10.1 for the correction"}, "notes": ["Charges from +1 to −3 were calculated, in a supercell of 50 atoms whose images lie 10.8 Å apart. There, at one mean-value k-point, away from Γ, VASP relaxed 20 defect structures with PBEsol, and then, with r²SCAN+rVV10, the best at each charge that the defect held. A relaxation stops, often at its first step in the second functional, once it is predicted to gain under 4 meV more in the first or 8 meV in the second, and that gain is counted. One that runs out of steps may have up to 50 meV left. The size correction (after Kumagai and Oba) uses a static permittivity of 5.7 to 7.9 by axis.", "Where Zr has a partly filled d or f shell, its levels are less sure, since its structures and spins come from semilocal functionals, and a hybrid too can misplace such a shell.", "Each charge's spin was chosen at a k-point that splits degenerate levels, and in PBEsol unless another came close there, so a higher one may be the true one. Only the nearest neighbours are listed, so longer bonds may be left out.", "The remaining notes are on the crystal's structure and ground state.", "Sm is calculated as trivalent, with its 4f electrons held in the core, so their moment and levels are left out. Its PAW file is pslibrary's, regenerated with an added f projector that was set by agreement with VASP.", "Sm's empty 4f level may really lie below the conduction band, and narrow the gap.", "The gap in r²SCAN+rVV10 is usually too narrow, unless a real 4f level lies inside it."], "caution": "Some of these results are doubtful; see the notes after them.", "values": {"host_band_gap_eV": 5.59, "stable_charges": [1, 0, -1], "transition_levels": [{"charges": "+1/0", "above_valence_band_eV": 3.28, "below_conduction_band_eV": 2.31}, {"charges": "0/-1", "above_valence_band_eV": 4.86, "below_conduction_band_eV": 0.73}]}, "structure": {"cell": {"a": 7.297, "c": 20.157}, "sites": [["Na", "3a", 0, 0, 0], ["Na", "6c", 0, 0, 0.3116], ["Sm", "3b", 0, 0, 0.5], ["Br", "18f", 0.0137, 0.3646, 0.252]], "relaxed_in": "r²SCAN+rVV10", "starting_structure": "a calculated one from the Open Quantum Materials Database"}, "ground_state": {"method": "r²SCAN+rVV10", "program": "our DFT code", "energy_above_hull_meV_per_atom": 38, "magnetic_order_without_4f_moments": "none"}, "notes_on_the_results": {"notes": ["VASP then ran HSE06 on three of the defect's structures and on the perfect cell, with the atoms held. Those are the states that were stable in r²SCAN or might become so, with any other spin that lay lowest in PBEsol but that neither of the two could hold, and the hybrid hasn't tested any other charge. The valence-band top is the perfect cell's highest level, moved by r²SCAN's step from its k-point to the true top, and the gap of 5.6 eV is HSE06's by our DFT code. The 4f electrons of Sm are held in the core, so any band edge, level or trapping that they would bring is left out.", "As the Fermi level rises through the gap, the defect's charge goes from +1 to 0, then −1. (+1/0) lies 3.28 eV above the valence-band top and 2.31 eV below the conduction-band bottom. (0/−1) lies 4.86 eV above the valence-band top and 0.73 eV below the conduction-band bottom.", "Counting from the valence-band top, the study from r²SCAN+rVV10's energies, in the same gap, has (+1/0) at 3.31 eV; (0/−1) at 4.77 eV.", "At a charge of +1, it has 6 Br at 2.65 Å, where Sm had 6 Br at 2.85 Å. At a charge of 0, with one unpaired electron and 98% of the atoms' spin on one Zr, it has 6 Br at 2.71 to 2.74 Å, where Sm had 6 Br at 2.85 Å. At a charge of −1, with two unpaired electrons and 98% of the atoms' spin on one Zr, it has 6 Br at 2.84 Å, where Sm had 6 Br at 2.85 Å.", "HSE06 often makes so wide a gap too narrow, by a few tenths of an eV or, in the widest, by over 2 eV, so levels may lie further from one edge or both than is given, and one just inside the true gap may be missed.", "The remaining notes are on the crystal's structure and ground state.", "Another structure of this formula, one built by analogy with a form of Na₃GdBr₆, in space group R3, lies 13 meV per atom below the crystal."], "on_the_method": {"known_error": "Twenty donors' levels were 0.13 eV from measured ones on average, but the eight deeper than 0.1 eV were 0.3 off and the worst 1.2."}}, "run_times": {"this_property": ["Our DFT code, r²SCAN single point, 2 runs (10 atoms): 8 s (50 k-points) and 13 s (5×5×5 k-mesh) on 4 vCPUs (Intel Xeon).", "Our DFT code, r²SCAN single point with band energies, 4 runs (10 atoms): from 11 s (50 k-points, bands at 19 k-points) to 15 s (50 k-points, bands at 47 k-points) on 4 vCPUs (Intel Xeon), summing to 52 s.", "Our DFT code, HSE06 single point with band energies (10 atoms, 16 k-points, bands at 4 k-points): 45 s on 16 vCPUs (Intel Xeon).", "Our DFT code, r²SCAN DFPT Γ-point phonons, permittivity and Born charges with their ground state (10 atoms, 50 k-points, 72-point k-mesh for the field's response in a reduced basis, 256-point k-mesh for the sum of the electric susceptibility): 3.4 min on 16 vCPUs (Intel Xeon).", "pydefect, finite-size charge corrections, 23 runs: 2 to 3 s each on 4 vCPUs, summing to 53 s.", "Its runs, timed or not, include those on the perfect crystal, and the semilocal search for the defect's structures."]}}